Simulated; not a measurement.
{"formula": "CrFeAs2", "space_group": "Pnnm", "property": "magnetic ground state among collinear orders", "method": {"name": "r²SCAN", "program": "dft", "known_error": "On metals of V to Ni other than oxides and halides in our tests, it told rightly whether a magnet has a net moment or is an antiferromagnet in 82 of 96, made strong magnets' net moments 14% too large on average, and gave moments to 13 of 22 that have no magnetic order. Its competing phases and elements may have used any of our builds. Put on one zero, their energies agreed within 0.13 meV per atom in nine of ten, but about one magnetic run in fifty ended in another state."}, "notes": ["The moments are spins alone, and a site's is that within a sphere whose radius is about 0.4 of its atom's shortest bond.", "Moments that are too large can reverse the polarisation's sign, as they do in iron.", "The crystal's relaxation began in space group Pmn2_1 with 8 atoms in the primitive cell, and ended within 0.03 Å of the higher symmetry of space group Pnnm.", "r²SCAN puts the magnetic metals Cr, Fe and Co too low in energy beside many of their compounds, so one that has been made can seem unstable, most of all where that element is among its competing phases.", "In our tests r²SCAN made most magnetic metals' net moments too large, a few by over half. A weak moment can be several times too large, and even a large one may not be real."], "caution": "Some of these results are doubtful; see the notes after them.", "structure": {"cell": {"a": 5.525, "b": 6.292, "c": 3.696}, "sites": [["Cr", "2a", 0, 0, 0], ["Fe", "2d", 0, 0.5, 0.5], ["As", "4g", 0.2438, 0.3379, 0]], "relaxed_in": "r²SCAN", "starting_structure": "a calculated one from the Materials Project"}, "values": {"magnetic_order": "ferromagnetic", "kind_of_order_is_decided_in_this_method": false, "net_moment_μB_per_formula_unit": 5.58, "magnetisation_T": 1.01, "site_moments_μB": {"Cr": 2.82, "Fe": 2.82, "As": -0.12}, "spin_polarisation_at_fermi_level_percent": -54, "list_of_orders": [{"order": "parallel spins", "energy_meV_per_magnetic_atom": 0}, {"order": "spins opposed in none of the Cr–Fe pairs at 2.76 Å, half at 3.65 Å and none of the Cr–Cr pairs at 3.70 Å", "energy_meV_per_magnetic_atom": 31}, {"order": "spins opposed in none of the Cr–Fe pairs at 2.76 Å, half at 3.65 Å and all of the Cr–Cr pairs at 3.70 Å", "energy_meV_per_magnetic_atom": 40}, {"order": "spins opposed in all of the Cr–Fe pairs at 2.76 Å, none at 3.65 Å and none of the Cr–Cr pairs at 3.70 Å", "energy_meV_per_magnetic_atom": 76}, {"order": "Cr opposed to Fe (spins opposed in all of the Cr–Fe pairs at 2.76 Å, all at 3.65 Å and none of the Cr–Cr pairs at 3.70 Å)", "energy_meV_per_magnetic_atom": 156}]}, "ground_state": {"method": "r²SCAN", "program": "dft", "energy_above_hull_meV_per_atom": 45}, "notes_on_the_results": {"notes": ["By their coarse meshes of k-points, the list's energies can be several meV off.", "The polarisation is averaged over about 0.1 eV, and is negative since it favours the minority spin.", "The magnetic order is undecided, since the lowest states are too close to rank with confidence. One of them has opposed spins and no net moment, and the values are for another.", "This is the lowest state found from 31 collinear starts. The list's distances and energies, per Cr or Fe atom, are from rougher runs with fewer k-points, on one structure close to the final one. With the two compared states relaxed and with the full k-points, the best other state (spins opposed in none of the Cr–Fe pairs at 2.76 Å, all at 3.65 Å and none of Cr–Cr at 3.70 Å) lies 3.6 meV per Cr or Fe atom higher. The list leaves out further states, from +57 up.", "The best other state has relaxed into a structure that differs from the ground state's by a strain of up to 2.8% and shifts of up to 0.30 Å. A start with parallel spins that is relaxed from there reaches no clearly lower form."]}}